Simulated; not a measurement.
{"formula": "Sc5Al3", "space_group": "P4/mmm", "property": "magnetic ground state among collinear orders", "method": {"name": "r²SCAN", "program": "dft", "known_error": "On metals with no moment on V to Ni or in an f shell in our tests, it told rightly whether a magnet has a net moment or is an antiferromagnet in 4 of 7, gave moments to 7 of 18 that have no magnetic order, and made weak magnets' moments several times too large. Its competing phases and elements may have used any of our builds. Put on one zero, their energies agreed within 0.13 meV per atom in nine of ten, but about one magnetic run in fifty ended in another state."}, "notes": ["The moments are spins alone, and a site's is that within a sphere whose radius is about 0.4 of its atom's shortest bond.", "A label such as Sc1 counts that element's sites, in the structure's order."], "caution": "Some of these results are doubtful; see the notes after them.", "values": {"magnetic_order": "antiferromagnetic", "kind_of_order_is_decided_in_this_method": false, "net_moment_μB_per_formula_unit": 0.0, "site_moments_μB": {"Sc1": [0.16, -0.16], "Sc2": [0.11, -0.11], "Sc3": [0.08, -0.08]}, "list_of_orders": [{"order": "the ground state's order (spins opposed in all of the Sc1–Sc1 pairs at 16.96 Å)", "energy_meV_per_magnetic_atom": -0.5}, {"order": "parallel spins on Sc1 with Sc2 opposed", "energy_meV_per_magnetic_atom": 0}, {"order": "no moments", "energy_meV_per_magnetic_atom": 1.5}]}, "structure": {"cell": {"a": 3.128, "c": 16.965}, "sites": [["Sc", "1a", 0, 0, 0], ["Sc", "2g", 0, 0, 0.2347], ["Sc", "2h", 0.5, 0.5, 0.3825], ["Al", "1b", 0, 0, 0.5], ["Al", "2h", 0.5, 0.5, 0.1178]], "relaxed_in": "r²SCAN", "starting_structure": "a calculated one from the Alexandria database"}, "ground_state": {"method": "r²SCAN", "program": "dft", "energy_above_hull_meV_per_atom": 48}, "notes_on_the_results": {"notes": ["By their coarse meshes of k-points, the list's energies can be several meV off.", "Started from a learned potential's guess instead, DFT relaxes the crystal into another form, with space group P4/mmm and 20.73 Å³ per atom, which is 10 meV per atom lower, and which the energy above the hull doesn't count. That form is antiferromagnetic, with moments of up to 0.41 μB within atomic spheres.", "The magnetic order is undecided, since the lowest states are too close to rank with confidence. The values are for one of them. Spins are parallel out to 3.34 Å, and opposed in all of the Sc1–Sc2 pairs at 3.98 Å and in all of the Sc3–Sc3 pairs at 3.99 Å. DFT often gives a metal weak moments that the real one lacks, so this one's may not be real.", "This is the lowest state found from seven collinear starts. The list's distances and energies, per Sc, are from rougher runs with fewer k-points, on the structure relaxed from parallel spins. With the full k-points, and relaxed only where that promised a gain, this state lies 0.2 meV per Sc below the state with weak moments. Relaxing this order promised next to no gain, so its structure is the one to which the parallel start relaxed."]}}